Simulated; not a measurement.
{"formula": "La6YGa2", "space_group": "C2/m", "property": "relaxed structure and formation energy", "method": {"name": "r²SCAN", "program": "dft", "known_error": "On alloys and other crystals with few anions or none in our tests, it missed measured formation enthalpies by 0.05 eV per atom and volumes by 1.5% on average. Its competing phases and elements may have used any of our builds. Put on one zero, their energies agreed within 0.13 meV per atom in nine of ten, but about one magnetic run in fifty ended in another state."}, "notes": ["The hull is built from a list of measured and predicted phases of these elements, in the same method. Most of those were relaxed by a learned potential and then loosely by DFT, which in a few left the potential's cell as it was.", "In our tests the cohesive energies of 22 transition metals missed by 0.4 eV per atom on average, and a compound carries its elements' errors in proportion.", "The states at the Fermi level are averaged over about 0.1 eV.", "A label such as La1 counts that element's sites, in the structure's order.", "The formation energy is relative to double hcp La, hcp Y (ferromagnetic in r²SCAN, unlike the real metal; the moments lower that metal by about 40 meV per Y atom) and α-Ga.", "Our list of phases has no other structure of this formula, so none was compared.", "r²SCAN can give a metal moments that are too large, or that the real one lacks, and can choose the wrong order."], "values": {"formation_energy_eV_per_atom": -0.298, "energy_above_hull_meV_per_atom": 48, "cohesive_energy_eV_per_atom": 4.01, "band_gap_eV": 0.0, "states_at_fermi_level_per_eV_per_atom": 0.94, "unenhanced_sommerfeld_coefficient_mJ_per_K2_per_mol_of_atoms": 2.21, "density_g_per_cm3": 6.06, "volume_Å3_per_atom": 32.32, "magnetic_order": "antiferromagnetic", "kind_of_order_is_decided_in_this_method": true, "net_moment_μB_per_formula_unit": 0.0, "dimensions_of_bonding": 3, "is_polar": false, "nearest_neighbours_Å": {"Y–Ga": 3.05, "La–Ga": 3.21, "La–La": 3.35}, "neighbours": {"La1": "2 Ga at 3.21 Å, 9 La at 3.36 to 3.94 Å and 1 Y at 3.84 Å [distorted anticuboctahedron]", "La2": "10 La (2 at 3.35 to 3.36 and 8 at 3.80 to 3.94 Å) and 2 Ga at 3.37 Å [distorted anticuboctahedron]", "La3": "3 Ga (2 at 3.24 and 1 at 3.94 Å), 7 La at 3.35 to 3.82 Å and 3 Y (2 at 3.79 and 1 at 3.95 Å)", "Y": "4 Ga at 3.05 Å, 8 La (4 at 3.79, 2 at 3.84 and 2 at 3.95 Å) and 2 Y at 3.82 Å", "Ga": "2 Y at 3.05 Å, 7 La (6 at 3.21 to 3.37 and 1 at 3.94 Å) and 2 Ga at 3.82 Å"}, "energy_above_that_mixture_meV_per_atom": 48}, "structure": {"cell": {"a": 13.233, "b": 3.819, "c": 12.177, "beta": 109.03}, "sites": [["La", "4i", 0.0349, 0, 0.3256], ["La", "4i", 0.3025, 0, 0.3949], ["La", "4i", 0.3151, 0, 0.1243], ["Y", "2a", 0, 0, 0], ["Ga", "4i", 0.3593, 0, 0.8193]], "relaxed_in": "r²SCAN", "before_relaxation": {"source": "a calculated one from the Alexandria database", "space_group": "C2/m", "cell": {"a": 13.128, "b": 3.826, "c": 12.11, "beta": 109.19}, "sites": [["La", "4i", 0.0327, 0, 0.3265], ["La", "4i", 0.3049, 0, 0.3986], ["La", "4i", 0.3158, 0, 0.1239], ["Y", "2a", 0, 0, 0], ["Ga", "4i", 0.3571, 0, 0.8158]]}}, "notes_on_the_results": {"notes": ["DFT reaches this structure both by itself and after a learned potential has taken the relaxation's first steps. No distortion of lower symmetry was looked for, except any that an order of spins or orbitals brings, so the crystal may be unstable against one."]}, "run_times": {"relaxation_and_ground_state": ["The learned potential PET-MAD, first guess at the structure, which DFT may not use (9 atoms): 11 s on 4 vCPUs (Intel Xeon).", "r²SCAN single point, 3 runs (9 atoms): from 24 s (36 k-points, spin-polarised) to 26 s (135 k-points, light settings) on 4 vCPUs (AMD EPYC), summing to 76 s.", "r²SCAN single point, 15 runs (spin-polarised): from 11 s (9 atoms, 120 k-points, light settings) to 92 s (9 atoms, 320 k-points) on 16 vCPUs, summing to 10 min.", "r²SCAN relaxation, 2 runs (9 atoms, spin-polarised): 38 s (54 k-points, 4 steps) and 3.0 min (144 k-points, 8 steps) on 16 vCPUs (Intel Xeon).", "r²SCAN single point with band energies (18 atoms, 160 k-points, bands at 130 k-points, spin-polarised): 4.0 min on 16 vCPUs (Intel Xeon).", "Together these used 4.8 vCPU-hours."]}}